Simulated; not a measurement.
{"formula": "CaNiZn", "space_group": "Imma", "property": "plasma frequency and Fermi velocity", "method": {"name": "r²SCAN", "program": "The DFT code and BoltzTraP2 26.3.1", "known_error": "In our tests on 28 metals, its plasma frequencies missed the measured ones by 13% in the median and were mostly too high, most of all in the magnets Fe and FeSn, at 1.7 and 2.6 times the measured."}, "notes": ["BoltzTraP2 interpolated the bands from 2197 irreducible k-points. The sums over the Fermi surface are at 300 K, without spin–orbit coupling. The plasma frequency is Drude's, unscreened. All electrons are taken to have one mean free path λ, which isn't calculated. Correlations that make electrons heavier are left out."], "caution": "The crystal's structure or ground state is in some doubt; see the notes after the results.", "structure": {"cell": {"a": 5.324, "b": 5.367, "c": 7.186}, "sites": [["Ca", "4e", 0, 0.25, 0.6336], ["Ni", "4a", 0, 0, 0], ["Zn", "4c", 0.25, 0.25, 0.25]], "relaxed_in": "r²SCAN", "starting_structure": "a calculated one from the Alexandria database"}, "values": {"plasma_frequency_eV": 4.5, "rms_fermi_velocity_1e5_m_per_s": 4.77, "resistivity_times_mean_free_path_1e-16_ohm_m2": 12.5, "lowest_plasma_frequency_eV": 3.86, "highest_plasma_frequency_eV": 4.82, "resistivity_times_mean_free_path_along_best_axis_1e-16_ohm_m2": 10.9, "resistivity_times_mean_free_path_along_worst_axis_1e-16_ohm_m2": 16.9}, "ground_state": {"method": "r²SCAN", "program": "dft", "energy_above_hull_meV_per_atom": 49, "magnetic_order": "none"}, "notes_on_the_results": {"notes": ["The plasma frequency is 4.82 eV along c, 4.76 along a and 3.86 along b, with a root mean square of 4.50. On their own k-mesh, these sums have 0.58 states per eV and atom at the Fermi level.", "The resistivity times λ is 10.9 × 10⁻¹⁶ Ω m² along c, 11.1 along a and 16.9 along b, with a harmonic mean of 12.5.", "The remaining notes are on the crystal's structure and ground state.", "Another structure of this formula, one built by analogy with a form of CaPdZn, in space group Pnma, lies 13 meV per atom below the crystal."]}, "run_times": {"this_property": ["r²SCAN single point with band energies (6 atoms, 432 k-points, bands at 125 k-points): 18 s on 4 vCPUs (Intel Xeon).", "r²SCAN single point with band energies, 6 runs (6 atoms, 432 k-points): from 9 s (bands at 320 k-points) to 17 s (bands at 2,197 k-points) on 16 vCPUs (Intel Xeon), summing to 69 s.", "BoltzTraP2, band interpolation and Boltzmann transport, 4 runs (6 atoms, 5 bands): from 8 s (125 irreducible k-points) to 48 s (2,197 irreducible k-points) on 4 vCPUs (AMD EPYC), summing to 76 s.", "Together these used 25 vCPU-minutes."]}}